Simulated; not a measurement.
{"formula": "NaAcSe2", "space_group": "R-3m", "property": "spin–orbit splittings at the band edges", "method": {"name": "r²SCAN with spin–orbit coupling", "program": "dft", "known_error": "In our tests on 11 semiconductors with no atom heavier than tellurium, r²SCAN's split-off energies were typically 5% under the measured ones (in Carrier and Wei, arXiv:cond-mat/0403409), while its gaps are usually too narrow, and its spin splittings have had only one test against measurement (Sakano et al., arXiv:1205.3005)."}, "notes": ["The bands, and so the gap, were made self-consistent with spin–orbit coupling, with no atom moved.", "The crystal has an inversion, which with time reversal keeps every level twofold, so no band's spins are split.", "Coordinates of k are in the reciprocal axes of the conventional cell.", "The remaining notes are on the crystal's structure and ground state.", "The gap in r²SCAN+rVV10 is typically 20 to 30% too narrow, by our tests."], "structure": {"cell": {"a": 4.486, "c": 20.654}, "sites": [["Na", "3a", 0, 0, 0], ["Ac", "3b", 0, 0, 0.5], ["Se", "6c", 0, 0, 0.2497]], "relaxed_in": "r²SCAN+rVV10", "starting_structure": "a calculated one from the Alexandria database"}, "values": {"r²SCAN_gap_without_the_coupling_eV": 2.69, "r²SCAN_gap_with_the_coupling_eV": 2.62, "valence_top_at": "Γ", "conduction_bottom_at": "zone-boundary point k = (0, 0.5, 1)", "valence_spin_splitting_meV": 0, "valence_spin_splitting_coefficient_α_eV_Å": 0, "conduction_spin_splitting_meV": 0, "conduction_spin_splitting_coefficient_α_eV_Å": 0}, "ground_state": {"method": "r²SCAN+rVV10", "program": "dft", "energy_above_hull_meV_per_atom": 0, "magnetic_order": "none"}, "notes_on_the_results": {"notes": ["Without the coupling, neither edge is a threefold level that lies clear of the other bands, so no split-off energy is given."]}, "run_times": {"this_property": ["r²SCAN single point, 2 runs (4 atoms): 5 s (108 k-points) and 5 s (338 k-points) on 4 vCPUs (Intel Xeon).", "r²SCAN single point with band energies, 4 runs (4 atoms, 108 k-points): from 3 s (bands at 9 k-points) to 7 s (bands at 69 k-points) on 4 vCPUs (Intel Xeon), summing to 19 s.", "r²SCAN+SOC single point with band energies (4 atoms, 108 k-points, with a search for the band edges over many further k-points): 26 s on 16 vCPUs (Intel Xeon).", "Together these used 8.9 vCPU-minutes."]}}